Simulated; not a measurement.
{"formula": "Pd2As2O7", "space_group": "C2/m", "property": "band gap under pressure", "method": {"name": "r²SCAN, from cells of slightly less and more volume with the shape and atoms relaxed, at 0 K", "program": "dft", "known_error": "In our tests of r²SCAN on nine mostly stiff crystals without moments, the gap's dE/d ln V was on average 1.0 eV from the measured one and its dE/dP 7 meV per GPa, though a soft crystal's error per GPa can be many times that."}, "caution": "Some of these results are doubtful; see the notes after them.", "values": {"gap_slope_with_pressure_meV_per_GPa": null, "gap_slope_with_log_volume_eV": null, "least_direct_gap_slope_with_log_volume_eV": -1.38, "hydrostatic_bulk_modulus_GPa": 35.5}, "structure": {"cell": {"a": 8.727, "b": 8.612, "c": 4.568, "beta": 114.94}, "sites": [["Pd", "4g", 0, 0.3167, 0], ["As", "4i", 0.1735, 0, 0.4118], ["O", "2c", 0, 0, 0.5], ["O", "4i", 0.3447, 0, 0.7783], ["O", "8j", 0.1795, 0.1599, 0.2104]], "relaxed_in": "r²SCAN", "starting_structure": "a calculated one from the Alexandria database"}, "ground_state": {"method": "r²SCAN", "program": "dft", "energy_above_hull_meV_per_atom": 105, "band_gap_eV": 1.04, "magnetic_order": "none"}, "notes_on_the_results": {"notes": ["With 2% less and more volume (steps of 0.02 in ln V), and the shape and atoms relaxed, the pressure changes by +0.78 and −0.64 GPa, which is a bulk modulus of 35.5 GPa. Each 1% of volume changes a by 0.19%, b by 0.05% and c by 1.01%, and the angles too.", "The r²SCAN gap changes by +14 meV when squeezed and by −30 meV when stretched. Those make no single slope, as the bottom of the conduction bands moves to another k-point when squeezed. The squeezed side alone gives a dE/d ln V of −0.68 eV and the stretched side −1.48, and neither counts as a result.", "The least direct gap changes by +26 meV when squeezed and by −30 meV when stretched, so its dE/d ln V is −1.38 eV and its dE/dP is 39.0 meV per GPa.", "The remaining notes are on the crystal's structure and ground state.", "Another structure of this formula, one built by analogy with a form of Pd₂P₂O₇, in space group C2/c, lies 52 meV per atom below the crystal.", "In our tests on compounds of Rh, Ir, Pd, Pt or Au with oxygen or a halogen, so narrow a gap in r²SCAN was typically 45 to 65% narrower than HSE06's, which may itself be too wide."]}, "run_times": {"this_property": ["r²SCAN relaxation in a fixed cell, 7 runs (11 atoms, 288 k-points): from 10 s (4 steps) to 29 s (5 steps) on 16 vCPUs, summing to 1.9 min.", "r²SCAN single point with band energies, 3 runs (11 atoms, 75 k-points, bands at 67 k-points): 18 s each on 4 vCPUs (Intel Xeon), summing to 54 s.", "Together these used 34 vCPU-minutes."]}}